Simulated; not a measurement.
{"formula": "K2MnVF6", "space_group": "Fm-3m", "property": "band gap and magnetic moments under pressure", "method": {"name": "r²SCAN+U (U = 1.7 eV on Mn and 1 eV on V), from cells of slightly less and more volume with the shape and atoms relaxed, at 0 K", "program": "dft", "known_error": "In our tests of r²SCAN on nine mostly stiff crystals without moments, the gap's dE/d ln V was on average 1.0 eV from the measured one and its dE/dP 7 meV per GPa, though a soft crystal's error per GPa can be many times that, and those tests say nothing of a magnet's slopes."}, "notes": ["The remaining notes are on the crystal's structure and ground state.", "In our tests on five chlorides and bromides, the gap in r²SCAN with a U was up to 1.5 eV too narrow. We have tested no fluoride, whose gap may be several eV too narrow.", "r²SCAN+U can choose the wrong magnetic order, or give one to a crystal that really has none."], "values": {"gap_slope_with_pressure_meV_per_GPa": 15.0, "gap_slope_with_log_volume_eV": -1.11, "least_direct_gap_slope_with_log_volume_eV": -1.37, "log_moment_slope_with_log_volume": 0.08, "hydrostatic_bulk_modulus_GPa": 73.9}, "structure": {"cell": {"a": 8.321}, "sites": [["K", "8c", 0.25, 0.25, 0.25], ["Mn", "4a", 0, 0, 0], ["V", "4b", 0.5, 0.5, 0.5], ["F", "24e", 0.2516, 0, 0]], "relaxed_in": "r²SCAN+U (U = 1.7 eV on Mn and 1 eV on V)", "starting_structure": "a calculated one from the Alexandria database"}, "ground_state": {"method": "r²SCAN+U", "program": "dft", "energy_above_hull_meV_per_atom": 3, "band_gap_eV": 2.3, "magnetic_order": "ferrimagnetic"}, "notes_on_the_results": {"notes": ["With 2% less and more volume (steps of 0.02 in ln V), and the shape and atoms relaxed, in the same magnetic order, the pressure changes by +1.54 and −1.41 GPa, which is a bulk modulus of 73.9 GPa.", "The r²SCAN+U gap changes by +23 meV when squeezed and by −21 meV when stretched, so dE/d ln V is −1.11 eV and dE/dP is 15.0 meV per GPa.", "The least direct gap changes by +29 meV when squeezed and by −26 meV when stretched, so its dE/d ln V is −1.37 eV and its dE/dP is 18.6 meV per GPa.", "The integral of the spin density's size, which is 0.78 μB per atom, changes by −0.16% when squeezed and by +0.16% when stretched, so d ln m/d ln V is 0.08. The net moment doesn't change."]}, "run_times": {"this_property": ["r²SCAN+U relaxation in a fixed cell, 3 runs (10 atoms, 7×7×7 k-mesh, spin-polarised): from 7 s to 13 s (both of those: 3 steps) on 16 vCPUs (Intel Xeon), summing to 30 s.", "r²SCAN+U single point with band energies, 3 runs (10 atoms, 7×7×7 k-mesh, bands at 24 k-points, spin-polarised): 15 to 16 s each on 4 vCPUs (Intel Xeon), summing to 46 s.", "Together these used 11 vCPU-minutes."]}}